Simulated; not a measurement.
{"reaction": "SiH(NMe2)3 → Si(NMe2)2 + HNMe2", "what": "Reductive elimination of H–NMe2 from tris(dimethylamino)silane (3DMAS), in the gas", "ligands": {"NMe2": "dimethylamido"}, "about": "Each species is calculated as one uncharged molecule in vacuum, in its lowest form found, whatever its form in a real solid, liquid or vapour. Molecules are chosen to fill series, and some have never been made.", "series": ["Reductive elimination of H–NMe2 from MH(NMe2)3, in the gas", "Reductive elimination of H–X from SiHX3, in the gas"], "method": {"program": "The DFT code, in Gaussian basis sets, with all electrons and scalar relativity (X2C).", "structures": "Shapes, conformers and spins were searched with the learned potential OrbMol-v2. The lowest few of each spin were then relaxed in PBE0-D3(BJ), which also gave the harmonic vibrations. That used x2c-TZVPPall on C and H, and the energies' basis on other atoms.", "energies": "Single points on those structures, each with a search for lower electronic states, in x2c-TZVPPall (quadruple zeta from K on) with added diffuse functions, and with no counterpoise correction. Open shells are unrestricted, and so is a singlet where that lowers it. Each species has the spin that is lowest in ωB97M-V, which is the main method. ωB97M(2) is a double hybrid.", "CCSD(T)": "On restricted Hartree–Fock orbitals, in x2c-TZVPPall, plus MP2's change on going to x2c-QZVPPall with added diffuse functions. Hf to Hg instead have cc-pwCVTZ-PP and cc-pwCVQZ-PP, with core potentials. The valence is correlated, with any shells just under it, and the rest is frozen. It isn't extrapolated to a complete basis.", "thermal_terms": "An ideal gas at 1 bar, of rigid rotors with PBE0-D3(BJ)'s unscaled harmonic vibrations. The entropy of modes under about 100 cm⁻¹ is damped by Grimme's formula. Only one conformer counts, so entropies and free energies of floppy molecules are rough. All the methods share these terms, and the spin–orbit shift.", "charges_and_bond_orders": "Intrinsic charges and spin populations come from the DFT code's own form of intrinsic atomic orbitals, and bond orders are Wiberg–Mayer indices in similar orbitals.", "spin_orbit_coupling": "Only degenerate radicals' first-order lowering is counted, from their PBE0 orbitals, or for a free atom from the DFT code's built-in PBE atom."}, "check_against_measurements": "This reaction counts as unchecked, as the check had too few cases like it. On 16 measured enthalpies of reductive elimination (of H2, CH4, SiH4 or a halogen, mostly from groups 13 and 14), ωB97M-V is off by a mean of 11 kJ/mol (3.7%), and passes the marks that were set beforehand.", "check_of_the_search": "Of 139 random reactions that were searched again, with 2.5 times the effort and other random starts, 0 of 263 species and 2 of 32 saddles came out over 4 kJ/mol lower. The largest fall in a barrier was 41 kJ/mol (13%). The reaction enthalpies moved by a mean of 0.1 kJ/mol (0.04%). That leaves out 1 whose repeat hadn't ended.", "products_less_reactants": {"enthalpy_at_298_K_kJ_per_mol": {"ωB97M-V": 195.1, "PBE0-D3(BJ)": 198.4, "r²SCAN-D4": 202.4, "ωB97M(2)": 194.7, "CCSD(T)": 196.5}, "agreement": "The 5 values agree on its sign. They span 8 kJ/mol, or 4% of ωB97M-V's.", "its_parts_kJ_per_mol": {"ωB97M-V electronic energy": 192.5, "spin–orbit shift": 0.0, "PBE0-D3(BJ) zero-point energy": 2.4, "heating to 298 K": 0.3}, "PBE0-D3(BJ)_entropy_at_298_K_J_per_mol_K": 172, "ωB97M-V_Gibbs_energy_at_1_bar_kJ_per_mol": {"298 K": 144, "500 K": 107, "700 K": 70}, "D3(BJ)_dispersion's_part_of_PBE0's_value_kJ_per_mol": 18.2}, "barrier": {"path": "One step, in the reactant's spin, in which a hydrogen moves from the centre to the ligand, which leaves. No other mechanism was searched, and one may be faster.", "search": "It's the lowest found in 32 tries with the learned potential OrbMol-v2, refined in PBE0-D3(BJ). Only the potential's own saddle, which lies close by, was followed downhill to both sides.", "check_against_measurements": "This reaction counts as unchecked, as the check had too few cases like it. A check on 9 measured activation energies (of β-hydride elimination from alkyls of B, Al and Ga, and of the decay of SiH4, Si2H6 and GeH4) missed its marks, as only 5 gave a saddle in PBE0. With ωB97M-V added for such saddles, 9 of the same cases give one, and ωB97M-V is off by a mean of 10 kJ/mol (6.3%), and most on Si2H6, whose saddle lies under its products. Its changes between like molecules are 83% off, and too few are clear for a verdict.", "from_the_separate_reactants_to_the_saddle_without_tunnelling": {"enthalpy_at_298_K_kJ_per_mol": {"ωB97M-V": 298.9, "PBE0-D3(BJ)": 283.0, "r²SCAN-D4": 276.1, "ωB97M(2)": 299.7, "CCSD(T)": 296.1}, "agreement": "The 5 values agree on its sign. They span 24 kJ/mol, or 8% of ωB97M-V's.", "its_parts_kJ_per_mol": {"ωB97M-V electronic energy": 307.8, "spin–orbit shift": 0.0, "PBE0-D3(BJ) zero-point energy": -9.1, "heating to 298 K": 0.2}, "PBE0-D3(BJ)_entropy_at_298_K_J_per_mol_K": 6, "ωB97M-V_Gibbs_energy_at_1_bar_kJ_per_mol": {"298 K": 297, "500 K": 296, "700 K": 294}, "D3(BJ)_dispersion's_part_of_PBE0's_value_kJ_per_mol": -0.9}, "saddle_in_PBE0-D3(BJ)": {"imaginary_wavenumber_cm⁻¹": 1484, "breaking": [{"bond": "Si–H", "length_Å": 1.612, "order": 0.58}, {"bond": "Si–N", "length_Å": 1.909, "order": 0.71}], "forming": [{"bond": "N–H", "length_Å": 1.389, "order": 0.33}], "moving_hydrogen's_intrinsic_charge_e": 0.13, "centre's_intrinsic_charge_e": 0.83, "atoms_Å": "Si 0.000 0.000 0.000; H -0.762 0.973 1.035; C 0.309 -2.785 0.225; N -0.546 -1.629 0.188; C -1.935 -1.925 0.428; H 0.371 -3.227 1.231; H 1.318 -2.522 -0.090; H -0.059 -3.568 -0.450; H -2.309 -2.673 -0.283; H -2.111 -2.321 1.439; H -2.532 -1.018 0.315; C 0.253 -0.228 2.950; N 0.353 0.604 1.776; C 1.120 1.816 1.926; H 1.223 -0.666 3.220; H -0.110 0.342 3.811; H -0.438 -1.049 2.754; H 0.962 2.443 1.042; H 2.195 1.618 2.004; H 0.808 2.377 2.813; C 2.788 -0.315 -0.088; N 1.559 0.043 -0.743; C 1.699 0.309 -2.150; H 3.237 -1.227 -0.509; H 3.537 0.485 -0.179; H 2.617 -0.494 0.975; H 2.432 1.107 -2.333; H 2.027 -0.576 -2.712; H 0.743 0.634 -2.567"}}, "rates": {"method": "Transition-state theory for this one path, with no tunnelling or recrossing. It's capped where the step or its reverse would outrun the collisions of hard spheres 5 Å across. It's the forward rate alone, in the high-pressure limit, so a small molecule at a reactor's pressure can be far slower, and a surface far faster. The rates aren't checked against measurements, and an error of 10 kJ/mol changes one 8-fold at 300 °C. The methods share their entropies, whose error can be tenfold too, and isn't in the spread.", "200 °C": {"log10_of_the_rate_per_s": {"ωB97M-V": -19.7, "PBE0-D3(BJ)": -17.9, "r²SCAN-D4": -17.1, "ωB97M(2)": -19.7, "CCSD(T)": -19.3}, "spread_across_methods_in_powers_of_ten": 2.6, "in_ωB97M-V": {"set_by": "the saddle", "ΔH_kJ_per_mol": 299, "log10_of_the_prefactor_of_exp(−ΔH/RT)_per_s": 13.3}}, "300 °C": {"log10_of_the_rate_per_s": {"ωB97M-V": -13.8, "PBE0-D3(BJ)": -12.4, "r²SCAN-D4": -11.7, "ωB97M(2)": -13.9, "CCSD(T)": -13.6}, "spread_across_methods_in_powers_of_ten": 2.2, "in_ωB97M-V": {"set_by": "the saddle", "ΔH_kJ_per_mol": 298, "log10_of_the_prefactor_of_exp(−ΔH/RT)_per_s": 13.4}}, "400 °C": {"log10_of_the_rate_per_s": {"ωB97M-V": -9.7, "PBE0-D3(BJ)": -8.5, "r²SCAN-D4": -7.9, "ωB97M(2)": -9.8, "CCSD(T)": -9.5}, "spread_across_methods_in_powers_of_ten": 1.8, "in_ωB97M-V": {"set_by": "the saddle", "ΔH_kJ_per_mol": 298, "log10_of_the_prefactor_of_exp(−ΔH/RT)_per_s": 13.4}}}, "species": [{"species": "SiH(NMe2)3", "name": "tris(dimethylamino)silane (3DMAS)", "formula": "C6H19N3Si", "spin": "singlet", "starts_relaxed": {"by the learned potential": 32, "by DFT, until clearly higher": 3}, "in_PBE0-D3(BJ)": {"bonds_to_the_centre": [{"ligand": "H", "count": 1, "distances_Å": {"Si–H": 1.49}, "bond_order": 0.85, "relaxed_force_constant_N_per_m": 272, "ligand's_intrinsic_charge_e": -0.19}, {"ligand": "NMe2", "count": 3, "distances_Å": {"Si–N": 1.72}, "bond_order": 0.83, "relaxed_force_constant_N_per_m": 409, "ligand's_intrinsic_charge_e": -0.37}], "angles_degrees": {"H–Si–N": [104, 118], "N–Si–N": [106, 120]}, "centre's_charge_e": {"intrinsic": 1.27, "Bader": 3.05}, "dipole_moment_D": 0.65, "highest_filled_level_eV": -5.84, "orbital_gap_eV": 5.58, "zero_point_energy_kJ_per_mol": 676.4, "entropy_at_298_K_J_per_mol_K": 493, "strongest_harmonic_infrared_bands_[cm⁻¹,km/mol]": [[1024, 388], [1248, 169], [1331, 208], [2979, 543], [3016, 316]], "atoms_Å": "Si 0.000 0.000 0.000; H -1.024 0.821 -0.705; C -0.105 -2.627 0.868; N -0.744 -1.541 0.170; C -1.816 -1.969 -0.690; H -0.821 -3.164 1.503; H 0.692 -2.250 1.511; H 0.335 -3.361 0.178; H -1.476 -2.673 -1.464; H -2.604 -2.472 -0.115; H -2.267 -1.111 -1.192; C 1.424 1.523 1.830; N 0.462 0.478 1.583; C -0.320 0.158 2.751; H 0.942 2.440 2.196; H 2.155 1.215 2.589; H 1.965 1.768 0.916; H -1.063 -0.602 2.516; H -0.846 1.041 3.141; H 0.318 -0.223 3.560; C 1.340 0.556 -2.359; N 1.406 0.160 -0.977; C 2.662 -0.445 -0.613; H 2.116 1.296 -2.594; H 1.482 -0.294 -3.043; H 0.372 1.007 -2.580; H 2.868 -1.353 -1.198; H 3.498 0.248 -0.779; H 2.662 -0.717 0.443"}}, {"species": "Si(NMe2)2", "name": "bis(dimethylamido)silicon", "formula": "C4H12N2Si", "spin": "singlet", "spins_tried": ["singlet", "triplet"], "starts_relaxed": {"by the learned potential": 38, "by DFT, until clearly higher": 2}, "in_PBE0-D3(BJ)": {"bonds_to_the_centre": [{"ligand": "NMe2", "count": 2, "distances_Å": {"Si–N": 1.73}, "bond_order": 1.05, "relaxed_force_constant_N_per_m": 393, "ligand's_intrinsic_charge_e": -0.29}], "angles_degrees": {"N–Si–N": [105]}, "centre's_charge_e": {"intrinsic": 0.58, "Bader": 1.51}, "dipole_moment_D": 2.01, "highest_filled_level_eV": -5.84, "orbital_gap_eV": 5.12, "zero_point_energy_kJ_per_mol": 435.8, "entropy_at_298_K_J_per_mol_K": 393, "strongest_harmonic_infrared_bands_[cm⁻¹,km/mol]": [[1003, 250], [1238, 85], [1314, 102], [2995, 354], [3038, 142]], "atoms_Å": "Si 0.000 0.000 0.000; C 2.450 -0.368 -1.462; N 1.207 0.315 -1.198; C 1.069 1.533 -1.964; H 3.286 0.340 -1.405; H 2.626 -1.150 -0.725; H 2.476 -0.820 -2.462; H 0.169 2.070 -1.654; H 0.981 1.327 -3.038; H 1.932 2.194 -1.820; C -0.442 -2.171 1.563; N 0.145 -1.691 0.332; C 0.626 -2.762 -0.507; H 0.307 -2.638 2.213; H -1.226 -2.913 1.367; H -0.888 -1.339 2.114; H -0.145 -3.535 -0.606; H 0.859 -2.396 -1.505; H 1.521 -3.247 -0.096"}}, {"species": "HNMe2", "name": "dimethylamine", "formula": "C2H7N", "smiles": "CNC", "spin": "singlet"}], "run_times": ["search over shapes, conformers and spins, with the learned potential OrbMol-v2, 3 runs (10 to 29 atoms): 16 to 107 s each on 4 vCPUs (AMD EPYC).", "PBE0-D3(BJ) relaxations and vibrations, in the DFT code (29 atoms): 75 s on 16 vCPUs (AMD EPYC).", "single points in four functionals, with PBE0's charges and bond orders, in the DFT code, 2 runs (29 atoms): 69 to 70 s each on 16 vCPUs (AMD EPYC).", "PBE0-D3(BJ) relaxations and vibrations, in the DFT code (19 atoms): 41 s on 8 vCPUs (AMD EPYC).", "single points in four functionals, with PBE0's charges and bond orders, in the DFT code (19 atoms): 64 s on 8 vCPUs (AMD EPYC).", "PBE0-D3(BJ) relaxations and vibrations, in the DFT code (10 atoms): 17 s on 4 vCPUs (AMD EPYC).", "single points in four functionals, with PBE0's charges and bond orders, in the DFT code (10 atoms): 28 s on 4 vCPUs (AMD EPYC).", "CCSD(T) in a triple-zeta basis, and MP2 in a quadruple-zeta one, in the DFT code (29 atoms): 32 s on one H200.", "CCSD(T) in a triple-zeta basis, and MP2 in a quadruple-zeta one, in the DFT code (19 atoms): 128 s on 16 vCPUs (AMD EPYC).", "CCSD(T) in a triple-zeta basis, and MP2 in a quadruple-zeta one, in the DFT code (10 atoms): 11 s on 8 vCPUs (AMD EPYC).", "search for the saddle point, with the learned potential OrbMol-v2 (29 atoms): 833 s on 4 vCPUs (AMD EPYC).", "PBE0-D3(BJ) saddle search and vibrations, in the DFT code (29 atoms): 95 s on 16 vCPUs (AMD EPYC).", "CCSD(T) in a triple-zeta basis, and MP2 in a quadruple-zeta one, in the DFT code (29 atoms): 33 s on one H100."]}